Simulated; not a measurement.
{"formula": "FePt2Au", "space_group": "R-3m", "property": "magnetic moments under pressure", "method": {"name": "r²SCAN, from cells of slightly less and more volume with the shape and atoms relaxed, at 0 K", "program": "dft", "known_error": "In our tests of r²SCAN on three strongly magnetic metals, the net moment's fall with pressure was within 12% of the measured one in two of them, but three times too small in YFe₂, and in 29 crystals whose d ln m/d ln V was 1 or more, another meta-GGA found no magnetic order in half, and typically differed by a factor of two in the rest."}, "notes": ["The values leave out spin–orbit coupling.", "The remaining notes are on the crystal's structure and ground state.", "r²SCAN puts the magnetic metals Cr, Fe and Co too low in energy beside many of their compounds, so one that has been made can seem unstable, most of all where that element is among its competing phases.", "r²SCAN can give a metal moments that are too large, or that the real one lacks, and can choose the wrong order."], "caution": "The crystal's structure or ground state is in some doubt; see the notes after the results.", "structure": {"cell": {"a": 2.783, "c": 27.306}, "sites": [["Fe", "3a", 0, 0, 0], ["Pt", "6c", 0, 0, 0.2577], ["Au", "3b", 0, 0, 0.5]], "relaxed_in": "r²SCAN", "starting_structure": "a calculated one from the Alexandria database"}, "values": {"log_moment_slope_with_log_volume": 0.41, "hydrostatic_bulk_modulus_GPa": 195}, "ground_state": {"method": "r²SCAN", "program": "dft", "energy_above_hull_meV_per_atom": 79, "magnetic_order": "antiferromagnetic", "kind_of_order_is_decided_in_this_method": false}, "notes_on_the_results": {"notes": ["With 2% less and more volume (steps of 0.02 in ln V), and the shape and atoms relaxed, in the same magnetic order, the pressure changes by +4.16 and −3.65 GPa, which is a bulk modulus of 195 GPa. Each 1% of volume changes a by 0.28% and c by 0.45%.", "The integral of the spin density's size, which is 1.04 μB per atom, changes by −0.82% when squeezed and by +0.81% when stretched, so d ln m/d ln V is 0.41.", "The remaining notes are on the crystal's structure and ground state.", "The magnetic order is undecided, since the lowest states are too close to rank with confidence."]}, "run_times": {"this_property": ["r²SCAN relaxation in a fixed cell, 5 runs (8 atoms, 784 k-points, spin-polarised): from 12 s (1 step) to 22 s (3 steps) on 16 vCPUs (AMD EPYC), summing to 87 s."]}}